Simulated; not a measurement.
{"formula": "Pt7ZnGe2", "space_group": "I4/mmm", "property": "relaxed structure and formation energy", "method": {"name": "r²SCAN", "program": "our DFT code", "known_error": "On alloys and other crystals with few anions or none in our tests, it missed measured formation enthalpies by 0.05 eV per atom and volumes by 1.5% on average. Its competing phases and elements may have used any of our builds. Put on one zero, their energies agreed within 0.13 meV per atom in nine of ten, but about one magnetic run in fifty ended in another state."}, "notes": ["A learned potential took the relaxation's first steps, and DFT finished it. No distortion of lower symmetry was looked for, except any that an order of spins or orbitals brings, so the crystal may be unstable against one.", "The values with spin–orbit coupling rest on a further run, with no atom moved. All the others leave it out. In our tests on six compounds, our DFT code and VASP differed by 0.01 eV per atom on average in the coupling's effect on the formation energy.", "The hull is built from a list of measured and predicted phases of these elements, in the same method. Most of those were relaxed by a learned potential and then loosely by DFT, which in a few left the potential's cell as it was.", "In our tests the cohesive energies of 22 transition metals missed by 0.4 eV per atom on average, and a compound carries its elements' errors in proportion.", "The states at the Fermi level are averaged over about 0.1 eV.", "A label such as Pt1 counts that element's sites, in the structure's order.", "The formation energy is relative to fcc Pt, hcp Zn and diamond Ge.", "Our list of phases has no other structure of this formula, so none was compared."], "structure": {"cell": {"a": 3.992, "c": 19.917}, "sites": [["Pt", "2a", 0, 0, 0], ["Pt", "4d", 0, 0.5, 0.25], ["Pt", "8g", 0, 0.5, 0.0969], ["Zn", "2b", 0, 0, 0.5], ["Ge", "4e", 0, 0, 0.1725]], "relaxed_in": "r²SCAN", "before_relaxation": {"source": "a calculated one from the Alexandria database", "space_group": "I4/mmm", "cell": {"a": 4.031, "c": 20.107}, "sites": [["Pt", "2a", 0, 0, 0], ["Pt", "4d", 0, 0.5, 0.25], ["Pt", "8g", 0, 0.5, 0.0968], ["Zn", "2b", 0, 0, 0.5], ["Ge", "4e", 0, 0, 0.1724]]}}, "values": {"formation_energy_eV_per_atom": -0.396, "energy_above_hull_meV_per_atom": 7, "cohesive_energy_eV_per_atom": 5.3, "band_gap_eV": 0.0, "states_at_fermi_level_per_eV_per_atom": 0.47, "unenhanced_sommerfeld_coefficient_mJ_per_K2_per_mol_of_atoms": 1.11, "density_g_per_cm3": 16.49, "volume_Å3_per_atom": 15.87, "magnetic_order": "none", "formation_energy_with_spin_orbit_eV_per_atom": -0.358, "band_gap_with_spin_orbit_eV": 0.0, "states_at_fermi_level_with_spin_orbit_per_eV_per_atom": 0.49, "dimensions_of_bonding": 3, "is_polar": false, "nearest_neighbours_Å": {"Pt–Ge": 2.5, "Pt–Pt": 2.78, "Pt–Zn": 2.78}, "neighbours": {"Pt1": "8 Pt at 2.78 Å and 4 Zn at 2.82 Å [cuboctahedron]", "Pt2": "4 Ge at 2.52 Å and 6 Pt (4 at 2.82 and 2 at 3.05 Å)", "Pt3": "2 Ge at 2.50 Å (106° apart), 7 Pt (2 at 2.78, 4 at 2.82 and 1 at 3.05 Å) and 2 Zn at 2.78 Å", "Zn": "12 Pt (8 at 2.78 and 4 at 2.82 Å) [cuboctahedron]", "Ge": "8 Pt (4 at 2.50 and 4 at 2.52 Å) [cube]"}, "shortest_distances_of_other_pairs_Å": {"Zn–Zn": 3.99, "Ge–Ge": 3.99}, "lowest_mixture_of_other_formulas": [{"formula": "Pt2Ge", "space_group": "I4/mmm", "share_of_atoms": 0.6, "formation_energy_eV_per_atom": -0.428, "structure_is_by_analogy": true}, {"formula": "Pt3Zn", "space_group": "Pm-3m", "share_of_atoms": 0.4, "formation_energy_eV_per_atom": -0.364, "structure_is_from": "the Materials Project"}], "energy_above_that_mixture_meV_per_atom": 7}, "notes_on_the_results": {"notes": ["The relaxed crystal is itself among the listed phases, one from Alexandria.", "No lower state came from starting with parallel or opposed spins."]}, "run_times": {"relaxation_and_ground_state": ["The learned potential PET-MAD, first guess at the structure, which DFT may not use (10 atoms): 15 s on 4 vCPUs (AMD EPYC).", "Our DFT code, r²SCAN single point, 9 runs: from 8 s (10 atoms, 243 k-points, light settings) to 38 s (20 atoms, 100 k-points, spin-polarised, light settings) on 4 vCPUs, summing to 2.5 min.", "Our DFT code, r²SCAN single point (10 atoms, 243 k-points, spin-polarised, light settings): 5 s on 16 vCPUs (AMD EPYC).", "Our DFT code, r²SCAN relaxation, 2 runs (10 atoms): 13 s (256 k-points, 6 steps) and 36 s (675 k-points, 5 steps) on 4 vCPUs.", "Our DFT code, r²SCAN single point with band energies (10 atoms, 288 k-points, bands at 157 k-points): 25 s on 4 vCPUs (Intel Xeon 6975P-C).", "Our DFT code, r²SCAN single point with density of states (10 atoms, 144 k-points, 1,152-point k-mesh for the density of states): 25 s on 4 vCPUs (Intel Xeon Platinum 8375C).", "Our DFT code, r²SCAN+SOC single point with density of states (10 atoms, 144 k-points, 1,152-point k-mesh for the density of states): 3 s on one H100 GPU.", "Together these used 19 vCPU-minutes and 3 s of an H100."]}}